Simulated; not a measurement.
{"formula": "La5Ni2Ge", "space_group": "I4/mcm", "property": "relaxed structure and formation energy", "method": {"name": "r²SCAN", "program": "dft", "known_error": "On alloys and other crystals with few anions or none in our tests, it missed measured formation enthalpies by 0.05 eV per atom and volumes by 1.5% on average. Its competing phases and elements may have used any of our builds. Put on one zero, their energies agreed within 0.13 meV per atom in nine of ten, but about one magnetic run in fifty ended in another state."}, "notes": ["A learned potential took the relaxation's first steps, and DFT finished it. No distortion of lower symmetry was looked for, except any that an order of spins or orbitals brings, so the crystal may be unstable against one.", "The hull is built from a list of measured and predicted phases of these elements, in the same method. Most of those were relaxed by a learned potential and then loosely by DFT, which in a few left the potential's cell as it was.", "In our tests the cohesive energies of 22 transition metals missed by 0.4 eV per atom on average, and a compound carries its elements' errors in proportion.", "The states at the Fermi level are averaged over about 0.1 eV.", "A label such as La1 counts that element's sites, in the structure's order.", "The formation energy is relative to double hcp La, ferromagnetic fcc Ni and diamond Ge.", "Our list of phases has no other structure of this formula, so none was compared."], "values": {"formation_energy_eV_per_atom": -0.408, "energy_above_hull_meV_per_atom": 34, "cohesive_energy_eV_per_atom": 4.51, "band_gap_eV": 0.0, "states_at_fermi_level_per_eV_per_atom": 0.72, "unenhanced_sommerfeld_coefficient_mJ_per_K2_per_mol_of_atoms": 1.7, "density_g_per_cm3": 6.89, "volume_Å3_per_atom": 26.63, "magnetic_order": "none", "dimensions_of_bonding": 3, "is_polar": false, "nearest_neighbours_Å": {"Ni–Ni": 2.77, "La–Ni": 2.96, "La–Ge": 3.32}, "neighbours": {"La1": "4 Ni at 3.18 Å, 2 Ge at 3.32 Å and 8 La at 3.54 Å", "La2": "3 Ni (2 at 2.96 and 1 at 3.08 Å), 2 Ge at 3.34 Å and 7 La at 3.52 to 3.89 Å", "Ni": "1 Ni at 2.77 Å and 8 La (4 at 2.96, 2 at 3.08 and 2 at 3.18 Å)", "Ge": "10 La (2 at 3.32 and 8 at 3.34 Å)"}, "lowest_mixture_of_other_formulas": [{"formula": "La5NiGe2", "space_group": "Pbam", "share_of_atoms": 0.5, "formation_energy_eV_per_atom": -0.659, "structure_is_from": "Alexandria"}, {"formula": "La7Ni3", "space_group": "P6_3mc", "share_of_atoms": 0.312, "formation_energy_eV_per_atom": -0.2, "structure_is_from": "the Materials Project"}, {"formula": "LaNi", "space_group": "Cmcm", "share_of_atoms": 0.188, "formation_energy_eV_per_atom": -0.264, "structure_is_from": "the Materials Project"}], "energy_above_that_mixture_meV_per_atom": 34}, "structure": {"cell": {"a": 8.013, "c": 13.272}, "sites": [["La", "4c", 0, 0, 0], ["La", "16l", 0.1615, 0.6615, 0.1408], ["Ni", "8h", 0.3778, 0.8778, 0], ["Ge", "4a", 0, 0, 0.25]], "relaxed_in": "r²SCAN", "before_relaxation": {"source": "a calculated one from the Alexandria database", "space_group": "I4/mcm", "cell": {"a": 7.997, "c": 13.357}, "sites": [["La", "4c", 0, 0, 0], ["La", "16l", 0.1626, 0.6626, 0.1416], ["Ni", "8h", 0.3777, 0.8777, 0], ["Ge", "4a", 0, 0, 0.25]]}}, "notes_on_the_results": {"notes": ["The relaxed crystal is itself among the listed phases, one from Alexandria.", "No lower state came from starting with parallel or opposed spins."]}, "run_times": {"relaxation_and_ground_state": ["The learned potential PET-OMat, first guess at the structure, which DFT may not use (16 atoms): 10 s on 4 vCPUs (Intel Xeon).", "r²SCAN single point, 7 runs (16 atoms): from 12 s (75 k-points, light settings) to 48 s (75 k-points, spin-polarised, light settings) on 4 vCPUs (AMD EPYC), summing to 3.5 min.", "r²SCAN single point, 5 runs (spin-polarised, light settings): from 15 s (16 atoms, 75 k-points) to 57 s (32 atoms, 64 k-points) on 16 vCPUs (AMD EPYC), summing to 2.5 min.", "r²SCAN relaxation (16 atoms, 5×5×5 k-mesh, 5 steps): 36 s on 16 vCPUs (AMD EPYC).", "r²SCAN single point with band energies (16 atoms, 5×5×5 k-mesh, bands at 59 k-points): 21 s on 16 vCPUs (AMD EPYC).", "Together these used 70 vCPU-minutes."]}}